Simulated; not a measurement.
{"formula": "Ra2Cu(PO4)2", "space_group": "C2/m", "property": "refractive index and optical absorption", "method": {"name": "r²SCAN by independent particles, moved to HSE06's gap, without excitons, local fields, phonons or spin–orbit coupling", "program": "dft", "known_error": "We have no test on magnets, and in our tests on 54 other crystals with direct gaps over 1.2 eV, it missed the refractive index measured below the gap by 3% on average."}, "notes": ["The onsets share the error of HSE06's gap. In our tests on nine magnetic oxides of copper, HSE06's gap was always wider than the measured one, by 1.4 eV on average.", "The remaining notes are on the crystal's structure and ground state.", "Nearly all the compounds of Ra from which the hull is built are copies of like elements' compounds, so a missing competing phase is likelier than usual.", "r²SCAN can choose the wrong magnetic order, or give one to a crystal that really has none."], "caution": "Some of these results are doubtful; see the notes after them.", "structure": {"cell": {"a": 12.575, "b": 5.171, "c": 7.05, "beta": 105.46}, "sites": [["Ra", "4i", 0.3256, 0, 0.285], ["Cu", "2a", 0, 0, 0], ["P", "4i", 0.3718, 0, 0.8013], ["O", "4i", 0.2532, 0, 0.6658], ["O", "4i", 0.4548, 0, 0.6798], ["O", "8j", 0.1174, 0.2565, 0.0633]], "relaxed_in": "r²SCAN", "starting_structure": "a guess, made by putting other elements into another crystal's structure, with its cell estimated from like compounds, by learned potentials and a fit to DFT's volumes"}, "values": {"refractive_index_at_long_wavelengths": 1.64, "electronic_permittivity": 2.68, "refractive_index_at_589_nm": 1.65, "refractive_index_at_589_nm_by_polarisation": {"at 11° from c": 1.61, "at 27° from a": 1.66, "along b": 1.69}, "birefringence_at_long_wavelengths": 0.067, "birefringence_at_589_nm": 0.084, "abbe_number": 44, "onset_of_direct_absorption_at_1_per_μm_eV": 4.18, "onset_above_band_gap_eV": 0.03, "onset_of_direct_absorption_at_10_per_μm_eV": 4.18, "direct_absorption_at_589_nm_per_μm": 0, "efficiency_of_an_ideal_solar_cell_0.5_μm_thick_by_direct_absorption_percent": 0.0}, "ground_state": {"method": "r²SCAN", "program": "dft", "energy_above_hull_meV_per_atom": 0, "magnetic_order": "antiferromagnetic"}, "notes_on_the_results": {"notes": ["Every transition is moved up by 2.26 eV, which makes the least direct gap 4.18 eV, as in HSE06. The band gap in HSE06 is 4.15 eV, and without phonons nothing is absorbed between the two.", "The transition across r²SCAN's least direct gap is weak: its Kane energy 2|p|²/m is 0.14 eV, as a mean over polarisations. No transition at that point up to 3.0 eV higher has a mean Kane energy of 1 eV. But absorption is strong just above that gap, so the transition across the least direct gap doesn't describe the edge.", "Some polarisation reaches 1 per μm at 4.18 eV, but from 4.32 to 4.66 eV none does, and only at 7.91 eV do they all. The first polarisation lies at 3° from b and the last along b, 3° apart. In between, the strongest absorption falls back to 0.00 per μm, at 4.43 eV.", "Up to 11 eV, the mean ε₂, smoothed by 0.1 eV, has peaks of 1.2 at 5.2 eV, 0.67 at 6.3 eV, 0.48 at 7.0 eV and 0.35 at 7.5 eV.", "The shift exceeds the gap that it corrects, so the strength of the absorption near the edge is uncertain. Where that absorption is strong, the index is uncertain too, even at long wavelengths. In a magnet one shift for all transitions is crude, and those within an ion's own shell, which colour many such crystals, are missing.", "A weaker band lies below the main absorption, and the onset at 1 per μm may be either's.", "The remaining notes are on the crystal's structure and ground state.", "Without a U, the gap in r²SCAN of a compound with moments on an open d shell can be several times too narrow."]}, "run_times": {"this_property": ["HSE06 single point with band energies (26 atoms, 12 k-points, bands at 1 k-point, spin-polarised): 32 s on 32 vCPUs (Intel Xeon).", "r²SCAN single point with independent-particle optics, 2 runs (26 atoms, 96 k-points, spin-polarised): 76 s (1 k-point for the optics, 60 empty bands) and 34 min (109 empty bands, k·p interpolation between the k-points) on 16 vCPUs (Intel Xeon).", "Together these used 9.7 vCPU-hours."]}}